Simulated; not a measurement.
{"formula": "LaFe2Ni3", "space_group": "P6/mmm", "property": "optical response and colour of a metal", "method": {"name": "r²SCAN", "program": "dft", "known_error": "In our tests on 21 metals, its reflectance near 633 nm missed the measured one by 4 percentage points in the median, but by 19 to 28 in copper, TiN and AuAl₂, and in an earlier test by 38 in VN."}, "notes": ["The spectrum is that of independent particles, without local fields or spin–orbit coupling. The free electrons' damping isn't calculated, but taken as 0.1 eV. The transitions between bands are smeared by 0.1 eV, and their lifetimes, which would smooth peaks and dips, are left out.", "A reflectance is a flat surface's at normal incidence, and the colour is that of its mirror reflection in daylight. They and ε are means over polarisations. The film is free-standing and has that mean ε, and the sunlight is AM1.5G. The sphere is far smaller than the wavelength, and a value for a range is a mean over photon energy.", "These are the figures of the magnetic order that is given, and can change much with that order. The plasma energy and colour can be far off if the moments are false. r²SCAN misplaces the f levels of La, so the transitions from or to them are unreliable.", "The lowest plasmon is taken as the first energy at which ε₁ rises through zero with an ε₂ under 2, or under 5 if that zero is sharp. The strongest peak of energy loss can lie far higher. Over 8 eV ε₁ often grazes zero, so the plasmon can be many eV wide, and another zero could have counted. Its energy hasn't been tested against measurement.", "The remaining notes are on the crystal's structure and ground state.", "r²SCAN puts the magnetic metals Cr, Fe and Co too low in energy beside many of their compounds, so one that has been made can seem unstable, most of all where that element is among its competing phases.", "r²SCAN can give a metal moments that are too large, or that the real one lacks, and can choose the wrong order."], "structure": {"cell": {"a": 5.157, "c": 3.875}, "sites": [["La", "1a", 0, 0, 0], ["Fe", "2c", "1/3", "2/3", 0], ["Ni", "3g", 0.5, 0, 0.5]], "relaxed_in": "r²SCAN", "starting_structure": "a calculated one from the Alexandria database"}, "values": {"unscreened_plasma_energy_of_free_electrons_eV": 3.67, "least_unscreened_plasma_energy_over_polarisations_eV": 3.2, "polarisation_of_plasmon_and_onset": "along c", "lowest_plasmon_eV": 8.32, "interband_onset_eV": null, "reflectance_percent": {"450 nm": 60, "550 nm": 57, "633 nm": 59, "650 nm": 60}, "permittivity_at_633_nm": {"ε1": -2.7, "ε2": 25}, "interband_ε2": {"0.5 eV": 52, "0.75 eV": 70, "1 eV": 48, "1.25 eV": 33, "1.5 eV": 25, "2 eV": 24, "3 eV": 14, "5 eV": 6.8}, "plasmonic_quality_−ε1/ε2_at_633_nm": 0.11, "colour_CIELAB": {"L*": 81, "a*": 1, "b*": -2, "C*": 2}, "sunlight_absorbed_by_an_opaque_piece_percent": 38, "daylight_through_a_10_nm_film_percent": 19, "width_of_hyperbolic_range_eV": 0.0, "absorption_of_a_small_sphere_in_water_um2_per_um3": {"400 to 700 nm": 13, "700 to 1350 nm": 4.5}, "mean_interband_ε2_from_800_to_2500_nm": 47}, "ground_state": {"method": "r²SCAN", "program": "dft", "energy_above_hull_meV_per_atom": 52, "magnetic_order": "ferromagnetic"}, "notes_on_the_results": {"notes": ["The free electrons' plasma energy is 3.67 eV (3.2 across c and 4.5 along c). The plasmon is given for light polarised along c, where the crystal conducts best. That polarisation's ε₁ first rises through zero at 0.55 eV, but with an ε₂ of 65 that is too damped to count as a plasmon. The lowest zero that is sharp, or has little loss, is the plasmon at 8.32 eV.", "Up to 8 eV, the mean ε₂ of the transitions between bands has a local peak of 70 at 0.7 eV. For light polarised along c, the ε₂ of the transitions between bands is already over 1 at 0.3 eV, the lowest energy that is looked at, so no onset is given. A clear window, in which it stays under 1 just above the plasmon, is looked for only where the plasmon lies under 5 eV.", "At 633 nm, depending on the polarisation, it reflects 57% across c and 62% along c, a contrast of 5 points.", "The absorption of a small sphere of it in water has no strong, clear peak between 0.5 and 5 eV, but rises to 76 μm² per μm³ by 5 eV. The sphere's plasmon needs ε₁ near −3.5 and a small ε₂.", "From 1.39 eV to 1.80 eV, ε₁ is negative for one polarisation and positive for another, and that is the widest of several such stretches. But to count as hyperbolic it has to be larger in size than ε₂ in both, and no such range is 0.05 eV wide. Within that stretch it comes nearest at 1.56 eV, where ε is 4.8 + 27i across c and −5.9 + 24i along c."]}, "run_times": {"this_property": ["r²SCAN single point with independent-particle optics (6 atoms, 1,300 k-points, 119 bands, k·p interpolation between the k-points, spin-polarised): 2.4 min on 4 vCPUs (AMD EPYC)."]}}